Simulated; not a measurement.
{"formula": "LaPt2Zn", "space_group": "R-3m", "property": "optical response and colour of a metal", "method": {"name": "r²SCAN", "program": "dft", "known_error": "In our tests on 21 metals, its reflectance near 633 nm missed the measured one by 4 percentage points in the median, but by 19 to 28 in copper, TiN and AuAl₂, and in an earlier test by 38 in VN."}, "notes": ["The spectrum is that of independent particles, without local fields or spin–orbit coupling. The free electrons' damping isn't calculated, but taken as 0.1 eV. The transitions between bands are smeared by 0.1 eV, and their lifetimes, which would smooth peaks and dips, are left out.", "A reflectance is a flat surface's at normal incidence, and the colour is that of its mirror reflection in daylight. They and ε are means over polarisations. The film is free-standing and has that mean ε, and the sunlight is AM1.5G. The sphere is far smaller than the wavelength, and a value for a range is a mean over photon energy. The dip is the lowest clear local minimum from 390 to 750 nm, and its place is only rough.", "r²SCAN misplaces the f levels of La, so the transitions from or to them are unreliable.", "The lowest plasmon is taken as the first energy at which ε₁ rises through zero with an ε₂ under 2, or under 5 if that zero is sharp. The strongest peak of energy loss can lie far higher. Over 8 eV ε₁ often grazes zero, so the plasmon can be many eV wide, and another zero could have counted. Its energy hasn't been tested against measurement."], "structure": {"cell": {"a": 4.366, "c": 15.037}, "sites": [["La", "3a", 0, 0, 0], ["Pt", "6c", 0, 0, 0.2102], ["Zn", "3b", 0, 0, 0.5]], "relaxed_in": "r²SCAN", "starting_structure": "a calculated one from the Alexandria database"}, "values": {"unscreened_plasma_energy_of_free_electrons_eV": 4.57, "least_unscreened_plasma_energy_over_polarisations_eV": 3.34, "polarisation_of_plasmon_and_onset": "across c", "lowest_plasmon_eV": 11.89, "interband_onset_eV": null, "reflectance_percent": {"450 nm": 54, "550 nm": 48, "633 nm": 54, "650 nm": 55}, "permittivity_at_633_nm": {"ε1": -1.9, "ε2": 19}, "dip_in_reflectance": {"wavelength_nm": 550, "reflectance_percent": 48}, "interband_ε2": {"0.5 eV": 41, "0.75 eV": 58, "1 eV": 37, "1.25 eV": 22, "1.5 eV": 19, "2 eV": 18, "3 eV": 11, "5 eV": 6.6}, "plasmonic_quality_−ε1/ε2_at_633_nm": 0.1, "colour_CIELAB": {"L*": 77, "a*": 3, "b*": -3, "C*": 5}, "sunlight_absorbed_by_an_opaque_piece_percent": 41, "daylight_through_a_10_nm_film_percent": 25, "width_of_hyperbolic_range_eV": 0.0, "absorption_of_a_small_sphere_in_water_um2_per_um3": {"400 to 700 nm": 15, "700 to 1350 nm": 6.0}, "mean_interband_ε2_from_800_to_2500_nm": 36}, "ground_state": {"method": "r²SCAN", "program": "dft", "energy_above_hull_meV_per_atom": 25, "magnetic_order": "none"}, "notes_on_the_results": {"notes": ["The free electrons' plasma energy is 4.57 eV (5.1 across c and 3.3 along c). The plasmon is given for light polarised across c, where the crystal conducts best. That polarisation's ε₁ first rises through zero at 2.21 eV, but with an ε₂ of 18 that is too damped to count as a plasmon. The lowest zero that is sharp, or has little loss, is the plasmon at 11.89 eV.", "Up to 8 eV, the mean ε₂ of the transitions between bands has a local peak of 58 at 0.8 eV. For light polarised across c, the ε₂ of the transitions between bands is already over 1 at 0.3 eV, the lowest energy that is looked at, so no onset is given. A clear window, in which it stays under 1 just above the plasmon, is looked for only where the plasmon lies under 5 eV.", "At 633 nm, by axis, ε is −3.9 + 21i across c and 2.0 + 15i along c. Depending on the polarisation, it reflects 58% across c and 46% along c, a contrast of 12 points.", "Between 0.5 and 5 eV, a small sphere of it in water absorbs with its most prominent peak at 2.16 eV, where its cross-section for each volume is 14 μm² per μm³ and ε is 1.9 + 12i for the polarisation that absorbs most. By 5 eV that cross-section has risen further, to 79. The sphere's plasmon needs ε₁ near −3.5 and a small ε₂.", "From 2.35 eV to 4.01 eV, ε₁ is negative for one polarisation and positive for another, and that is the widest of several such stretches. But to count as hyperbolic it has to be larger in size than ε₂ in both, and no such range is 0.05 eV wide. Within that stretch it comes nearest at 3.06 eV, where ε is −6.4 + 11i across c and 5.5 + 9.9i along c."]}, "run_times": {"this_property": ["r²SCAN single point with independent-particle optics (4 atoms, 700 k-points, 175-point k-mesh for the optics, 77 bands, k·p interpolation between the k-points): 33 s on 4 vCPUs (AMD EPYC)."]}}